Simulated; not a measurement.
{"material": "Zn on ZnTe(110)", "family": "semiconductors under one contact", "design": {"semiconductor": "ZnTe", "face": "(110)", "contact": "Zn"}, "name": "Zn on ZnTe(110)", "semiconductor": "ZnTe", "semiconductor_face": "(110)", "contact": "Zn", "contact_structure": "hcp", "contact_space_group": "P6_3/mmc", "spin": "none, so any magnetic order is left out", "terminating_element": null, "segregated_element": null, "method": "Periodic cells of alternating semiconductor and contact, each with two interfaces and its own orientation of the contact, which takes the strain. The learned potential PET-MAD chose each cell's endings and arrangement. Our DFT code then relaxed all but the semiconductor's middle in r²SCAN (PAW, 480 eV). A barrier joins r²SCAN's Fermi level to the bulk's HSE06 band edges through the electrostatic potential in that middle, with spin–orbit coupling in the valence edge. It and the interface energy are means of the cell's two interfaces. The interface energy is against the bulk semiconductor and the strained contact, whose strain energy is the learned potential's, at the chemical potentials given, which are in the middle of any range that is left free, and against the pure element for any added atoms. That with no reservoir has each cell at the potentials that favour it least, of those that the two crystals allow. A relaxation has settled once its forces are under 0.12 eV/Å and the next step promises under 0.03 eV, or once they are under 0.35 eV/Å and two steps have gained under 0.03 eV.", "check_against_measurements": {"summary": "The calculated electron barriers were compared with 84 published values, for cleanly laid metals and a few silicides on 16 semiconductors, and their difference between two semiconductors under one contact was 0.42 eV off (root mean square), or 0.38 eV without two partly finished cases. Diamond, SiC, GaN and ZnO were then set aside, as their barriers had been 0.6 to 1.2 eV off in separate checks of changing the contact, and on the other eleven it was 0.30 eV off, against 0.58 eV for predicting none, with barriers that were 0.16 eV too low on average, and nearly 0.4 eV on ZnS, ZnTe and CdTe. The difference between two contacts on one III–V crystal was worse than predicting none, and so was that between two nitrides or other such compounds on Si or Ge. On Ge, counting a later comparison, six of the seven contacts that were calculated under 0.35 eV measure 0.49 to 0.60. The ordered alloys, InAs, GaSb, AlSb, AlP, BP, BAs, BeTe, CdSe, the polar faces of CdS, compound contacts on any of these but Si and Ge, hole barriers, interface energies and the effect of changing the face are unchecked.", "properties": {"electron barrier": {"bar": "missed, with an error in a change of 0.42 eV, against a bar of 0.40 and 1.50 for predicting no change, once two partly finished cases are counted", "least_change_taken_as_resolved": "0.45 eV"}}, "failed": {"a barrier's change between two contacts on one III–V crystal": "an error in a change of 0.22 eV, against a bar of 0.40 and 0.17 for predicting no change", "a barrier's change between two nitrides or other such compounds on Si or Ge": "an error in a change of 0.36 eV, against a bar of 0.40 and 0.26 for predicting no change"}}, "notes": ["every interface is clean and at 0 K; the search lets the outer 3 to 4 Å of each crystal mix, which for a reactive metal can take up most or all of the contact, as that may be only 11 Å thick", "the search is short and can miss the lowest arrangement, and the barriers have no image lowering or band bending", "the k-mesh is shifted to leave out the zone's centre, so states at a band's very edge aren't sampled; a negative barrier means that the Fermi level lies in the band, and its size is rough", "VASP supplied the band edges' small steps from the k-mesh to the true extrema, and the spin–orbit shift"], "caution": "Some of these results are doubtful; see the notes after them.", "electron_barrier_eV": 1.11, "hole_barrier_eV": 0.85, "hse06_band_gap_eV": 1.96, "interface_energy_J_per_m2": 0.67, "interface_energy_with_no_reservoir_J_per_m2": 0.67, "values_are": "means over the cells", "cells_without_a_result": 0, "barrier_standard_error_eV": 0.08, "barrier_standard_error_is": "from the 0.14 eV by which such a contact's cells usually scatter", "chemical_potentials_against_the_elements_eV": {"Zn": 0.0, "Te": -1.14}, "cells": [{"contact_face": "(0001)", "contact_strains_percent": [-5.0, -6.9], "area_angstrom2": 105.8, "formula": "Te52Zn176", "electron_barrier_eV": 1.2, "hole_barrier_eV": 0.76, "interface_energy_J_per_m2": 0.54, "k_mesh": [4, 2, 1], "largest_force_eV_per_angstrom": 0.024, "relaxation_settled": true, "thickest_mixed_layer_angstrom": 0.0, "contact_atoms": 120, "contact_atoms_over_3.6_angstrom_from_the_semiconductors": 88, "structure_from_the_learned_potential": {"lattice_angstrom": [[8.647, 0.0, 0.0], [0.0, 12.229, 0.0], [-4.536, -0.032, 45.836]], "species": ["Zn", "Zn", "Zn", "Zn", "Zn", "Zn", "Zn", "Zn", "Zn", "Zn", "Zn", "Zn", "Zn", "Zn", "Zn", "Zn", "Zn", "Zn", "Zn", "Zn", "Zn", "Zn", "Zn", "Zn", "Zn", "Zn", "Zn", "Zn", "Zn", "Zn", "Zn", "Zn", "Zn", "Zn", "Zn", "Zn", "Zn", "Zn", "Zn", "Zn", "Zn", "Zn", "Zn", "Zn", "Zn", "Zn", "Te", "Te", "Te", "Te", "Te", "Te", "Zn", "Zn", "Te", "Te", "Zn", "Zn", "Zn", "Zn", "Te", "Te", "Zn", "Te", "Zn", "Te", "Te", "Te", "Te", "Te", "Zn", "Zn", "Zn", "Zn", "Te", "Te", "Te", "Te", "Zn", "Zn", "Zn", "Zn", "Te", "Te", "Te", "Te", "Zn", "Zn", "Zn", "Zn", "Te", "Te", "Te", "Te", "Zn", "Zn", "Zn", "Zn", "Te", "Te", "Te", "Te", "Zn", "Zn", "Zn", "Zn", "Te", "Te", "Te", "Te", "Zn", "Zn", "Zn", "Zn", "Zn", "Zn", "Te", "Zn", "Te", "Zn", "Te", "Te", "Zn", "Zn", "Te", "Te", "Te", "Te", "Zn", "Zn", "Zn", "Zn", "Te", "Te", "Zn", "Zn", "Te", "Te", "Te", "Te", "Te", "Te", "Zn", "Zn", "Zn", "Zn", "Zn", "Zn", "Zn", "Zn", "Zn", "Zn", "Zn", "Zn", "Zn", "Zn", "Zn", "Zn", "Zn", "Zn", "Zn", "Zn", "Zn", "Zn", "Zn", "Zn", "Zn", "Zn", "Zn", "Zn", "Zn", "Zn", "Zn", "Zn", "Zn", "Zn", "Zn", "Zn", "Zn", "Zn", "Zn", "Zn", "Zn", "Zn", "Zn", "Zn", "Zn", "Zn", "Zn", "Zn", "Zn", "Zn", "Zn", "Zn", "Zn", "Zn", "Zn", "Zn", "Zn", "Zn", "Zn", "Zn", "Zn", "Zn", "Zn", "Zn", "Zn", "Zn", "Zn", "Zn", "Zn", "Zn", "Zn", "Zn", "Zn", "Zn", "Zn", "Zn", "Zn", "Zn", "Zn", "Zn", "Zn", "Zn", "Zn", "Zn", "Zn", "Zn"], "cartesian_positions_angstrom": [[6.912, 3.968, -18.207], [2.588, 3.968, -18.206], [0.433, 2.729, -18.052], [4.757, 2.73, -18.052], [4.763, 0.125, -18.19], [0.439, 0.125, -18.19], [0.423, 7.637, -17.776], [6.92, 8.891, -17.486], [4.747, 7.637, -17.776], [2.597, 8.891, -17.486], [2.58, 6.41, -17.92], [6.904, 6.41, -17.92], [6.898, 1.516, -17.556], [2.574, 1.516, -17.557], [0.46, 5.132, -17.148], [4.784, 5.132, -17.148], [2.591, 11.34, -17.132], [6.915, 11.34, -17.131], [0.444, 10.106, -16.844], [4.767, 10.106, -16.843], [7.979, 3.191, -15.729], [3.656, 3.19, -15.729], [1.578, 6.903, -15.364], [5.902, 6.903, -15.364], [8.082, 8.208, -15.167], [3.758, 8.208, -15.167], [3.752, 0.642, -15.314], [8.076, 0.642, -15.312], [5.854, 4.435, -14.759], [1.53, 4.435, -14.76], [1.522, 1.982, -14.749], [5.845, 1.982, -14.749], [8.023, 5.733, -14.621], [3.699, 5.733, -14.621], [5.892, 11.716, -14.383], [1.568, 11.716, -14.384], [8.059, 10.517, -14.251], [3.736, 10.517, -14.25], [1.603, 9.15, -14.026], [5.927, 9.15, -14.026], [8.136, 3.653, -13.159], [3.811, 3.653, -13.159], [4.327, 11.991, -12.181], [8.651, 11.992, -12.181], [4.214, 6.009, -12.006], [8.538, 6.009, -12.006], [2.395, 1.674, -11.934], [6.719, 1.675, -11.934], [6.343, 7.606, -11.813], [2.018, 7.607, -11.813], [4.321, 10.719, -9.8], [8.644, 10.719, -9.8], [6.469, 9.178, -9.704], [2.146, 9.179, -9.704], [4.324, 4.591, -9.704], [0.0, 4.592, -9.704], [2.166, 3.075, -9.647], [6.49, 3.075, -9.647], [4.308, 12.202, -7.589], [8.631, 12.201, -7.589], [6.505, 7.653, -7.554], [2.181, 7.653, -7.554], [0.021, 6.137, -7.542], [2.145, 1.498, -7.557], [4.345, 6.137, -7.543], [6.468, 1.499, -7.557], [0.0, 10.701, -5.405], [0.0, 4.586, -5.405], [4.324, 10.701, -5.405], [4.324, 4.586, -5.405], [2.162, 3.057, -5.405], [2.162, 9.172, -5.405], [6.486, 3.057, -5.405], [6.486, 9.172, -5.405], [2.162, 1.529, -3.243], [2.162, 7.643, -3.243], [6.486, 1.529, -3.243], [6.486, 7.643, -3.243], [4.324, 6.115, -3.243], [4.324, 0.0, -3.243], [0.0, 6.115, -3.243], [0.0, 0.0, -3.243], [4.324, 4.586, -1.081], [4.324, 10.701, -1.081], [0.0, 4.586, -1.081], [0.0, 10.701, -1.081], [6.486, 9.172, -1.081], [6.486, 3.057, -1.081], [2.162, 9.172, -1.081], [2.162, 3.057, -1.081], [6.486, 7.643, 1.081], [6.486, 1.529, 1.081], [2.162, 7.643, 1.081], [2.162, 1.529, 1.081], [0.0, 0.0, 1.081], [0.0, 6.115, 1.081], [4.324, 0.0, 1.081], [4.324, 6.115, 1.081], [0.0, 10.701, 3.243], [0.0, 4.586, 3.243], [4.324, 10.701, 3.243], [4.324, 4.586, 3.243], [2.162, 3.057, 3.243], [2.162, 9.172, 3.243], [6.486, 3.057, 3.243], [6.486, 9.172, 3.243], [2.162, 1.529, 5.405], [2.162, 7.643, 5.405], [6.486, 1.529, 5.405], [6.486, 7.643, 5.405], [4.324, 6.115, 5.405], [4.324, 0.0, 5.405], [0.0, 6.115, 5.405], [0.0, 0.0, 5.405], [2.16, 9.184, 7.546], [6.483, 9.184, 7.546], [0.001, 4.579, 7.568], [6.49, 3.049, 7.563], [4.325, 4.578, 7.568], [2.165, 3.049, 7.563], [4.322, 10.707, 7.58], [8.646, 10.707, 7.58], [8.628, 6.145, 9.699], [4.304, 6.145, 9.698], [6.503, 1.497, 9.719], [2.143, 7.663, 9.704], [6.467, 7.664, 9.704], [2.18, 1.496, 9.719], [4.342, 12.203, 9.768], [0.018, 12.204, 9.768], [6.482, 3.081, 11.803], [2.158, 3.081, 11.803], [8.645, 4.593, 11.858], [4.321, 4.594, 11.857], [2.183, 9.171, 11.868], [6.507, 9.172, 11.868], [4.33, 10.713, 11.969], [0.007, 10.714, 11.969], [2.297, 7.585, 13.973], [6.621, 7.585, 13.972], [6.242, 1.673, 14.086], [1.918, 1.672, 14.086], [0.099, 5.993, 14.169], [4.423, 5.994, 14.169], [4.317, 11.989, 14.35], [-0.008, 11.989, 14.35], [0.526, 3.654, 15.308], [4.846, 3.654, 15.307], [7.023, 9.121, 16.188], [2.7, 9.121, 16.188], [4.894, 10.489, 16.4], [0.57, 10.489, 16.401], [7.062, 11.683, 16.538], [2.738, 11.683, 16.538], [0.604, 5.71, 16.78], [4.928, 5.709, 16.78], [7.103, 1.948, 16.906], [2.779, 1.949, 16.906], [2.775, 4.405, 16.94], [7.098, 4.405, 16.939], [0.555, 0.604, 17.47], [4.879, 0.604, 17.47], [0.543, 8.182, 17.325], [4.866, 8.182, 17.325], [7.046, 6.872, 17.533], [2.723, 6.872, 17.533], [0.632, 3.155, 17.88], [4.956, 3.156, 17.879], [8.189, 10.09, 18.989], [3.865, 10.09, 18.989], [1.716, 11.318, 19.313], [6.04, 11.318, 19.313], [8.176, 5.113, 19.312], [3.852, 5.113, 19.313], [1.737, 1.499, 19.697], [6.062, 1.499, 19.696], [6.055, 6.393, 20.091], [1.731, 6.393, 20.09], [1.714, 8.87, 19.638], [8.211, 7.623, 19.934], [6.038, 8.87, 19.638], [3.887, 7.623, 19.934], [3.872, 0.105, 20.347], [8.196, 0.105, 20.347], [8.2, 2.71, 20.231], [3.877, 2.71, 20.23], [1.718, 3.949, 20.339], [6.041, 3.949, 20.34], [7.275, 6.73, 23.094], [2.951, 6.731, 23.095], [0.762, 7.92, 22.448], [7.235, 9.054, 22.017], [5.085, 7.921, 22.448], [2.911, 9.054, 22.017], [0.73, 10.38, 21.828], [7.202, 11.356, 22.909], [5.054, 10.38, 21.827], [2.878, 11.356, 22.91], [0.696, 0.453, 22.887], [7.133, 1.68, 22.326], [5.02, 0.453, 22.887], [2.81, 1.68, 22.326], [0.672, 2.929, 22.809], [7.171, 4.224, 22.889], [4.995, 2.929, 22.81], [2.848, 4.224, 22.89], [0.657, 5.416, 22.253], [4.98, 5.417, 22.253], [7.76, 5.422, 25.74], [3.437, 5.422, 25.74], [1.138, 6.741, 24.905], [7.653, 7.925, 25.55], [5.461, 6.742, 24.905], [3.329, 7.925, 25.55], [1.181, 9.06, 25.983], [7.685, 10.386, 26.171], [5.504, 9.06, 25.983], [3.362, 10.386, 26.171], [1.212, 11.361, 25.091], [7.718, 0.459, 25.105], [5.536, 11.36, 25.091], [3.394, 0.459, 25.105], [1.279, 1.691, 25.66], [7.745, 2.936, 25.194], [5.603, 1.691, 25.66], [3.422, 2.936, 25.193], [1.247, 4.236, 25.077], [5.571, 4.236, 25.077]]}, "structure_relaxed_in_r2scan": {"lattice_angstrom": [[8.647, 0.0, 0.0], [0.0, 12.229, 0.0], [-4.534, 0.074, 45.915]], "species": ["Zn", "Zn", "Zn", "Zn", "Zn", "Zn", "Zn", "Zn", "Zn", "Zn", "Zn", "Zn", "Zn", "Zn", "Zn", "Zn", "Zn", "Zn", "Zn", "Zn", "Zn", "Zn", "Zn", "Zn", "Zn", "Zn", "Zn", "Zn", "Zn", "Zn", "Zn", "Zn", "Zn", "Zn", "Zn", "Zn", "Zn", "Zn", "Zn", "Zn", "Zn", "Zn", "Zn", "Zn", "Zn", "Zn", "Te", "Te", "Te", "Te", "Te", "Te", "Zn", "Zn", "Te", "Te", "Zn", "Zn", "Zn", "Zn", "Te", "Te", "Zn", "Te", "Zn", "Te", "Te", "Te", "Te", "Te", "Zn", "Zn", "Zn", "Zn", "Te", "Te", "Te", "Te", "Zn", "Zn", "Zn", "Zn", "Te", "Te", "Te", "Te", "Zn", "Zn", "Zn", "Zn", "Te", "Te", "Te", "Te", "Zn", "Zn", "Zn", "Zn", "Te", "Te", "Te", "Te", "Zn", "Zn", "Zn", "Zn", "Te", "Te", "Te", "Te", "Zn", "Zn", "Zn", "Zn", "Zn", "Zn", "Te", "Zn", "Te", "Zn", "Te", "Te", "Zn", "Zn", "Te", "Te", "Te", "Te", "Zn", "Zn", "Zn", "Zn", "Te", "Te", "Zn", "Zn", "Te", "Te", "Te", "Te", "Te", "Te", "Zn", "Zn", "Zn", "Zn", "Zn", "Zn", "Zn", "Zn", "Zn", "Zn", "Zn", "Zn", "Zn", "Zn", "Zn", "Zn", "Zn", "Zn", "Zn", "Zn", "Zn", "Zn", "Zn", "Zn", "Zn", "Zn", "Zn", "Zn", "Zn", "Zn", "Zn", "Zn", "Zn", "Zn", "Zn", "Zn", "Zn", "Zn", "Zn", "Zn", "Zn", "Zn", "Zn", "Zn", "Zn", "Zn", "Zn", "Zn", "Zn", "Zn", "Zn", "Zn", "Zn", "Zn", "Zn", "Zn", "Zn", "Zn", "Zn", "Zn", "Zn", "Zn", "Zn", "Zn", "Zn", "Zn", "Zn", "Zn", "Zn", "Zn", "Zn", "Zn", "Zn", "Zn", "Zn", "Zn", "Zn", "Zn", "Zn", "Zn", "Zn", "Zn", "Zn", "Zn", "Zn", "Zn"], "cartesian_positions_angstrom": [[6.928, 3.992, -18.208], [2.604, 3.992, -18.208], [0.465, 2.718, -18.138], [4.789, 2.718, -18.138], [4.759, 0.116, -18.24], [0.435, 0.116, -18.24], [0.425, 7.677, -17.732], [6.916, 8.887, -17.43], [4.749, 7.677, -17.732], [2.592, 8.887, -17.43], [2.588, 6.437, -18.078], [6.912, 6.437, -18.078], [6.924, 1.53, -17.557], [2.6, 1.53, -17.558], [0.464, 5.14, -17.214], [4.788, 5.14, -17.214], [2.599, 11.334, -17.231], [6.922, 11.334, -17.231], [0.443, 10.164, -16.724], [4.766, 10.164, -16.724], [8.053, 3.149, -15.722], [3.73, 3.149, -15.722], [1.617, 6.882, -15.421], [5.94, 6.882, -15.421], [8.111, 8.193, -15.164], [3.787, 8.193, -15.164], [3.744, 0.555, -15.344], [8.068, 0.555, -15.344], [5.889, 4.396, -14.838], [1.565, 4.396, -14.839], [1.541, 1.92, -14.754], [5.865, 1.92, -14.753], [8.067, 5.707, -14.656], [3.743, 5.707, -14.656], [5.884, 11.656, -14.388], [1.561, 11.656, -14.389], [8.058, 10.484, -14.156], [3.734, 10.484, -14.156], [1.626, 9.102, -13.961], [5.95, 9.102, -13.961], [8.056, 3.678, -13.184], [3.732, 3.678, -13.184], [4.317, 11.993, -12.178], [8.641, 11.993, -12.178], [4.157, 5.992, -12.017], [8.481, 5.992, -12.017], [2.419, 1.688, -11.929], [6.743, 1.688, -11.929], [6.292, 7.575, -11.774], [1.968, 7.575, -11.774], [4.306, 10.727, -9.791], [8.629, 10.727, -9.791], [6.453, 9.187, -9.707], [2.129, 9.187, -9.706], [4.302, 4.599, -9.698], [-0.021, 4.599, -9.698], [2.146, 3.088, -9.648], [6.47, 3.088, -9.648], [4.299, 12.211, -7.591], [8.622, 12.211, -7.591], [6.497, 7.66, -7.549], [2.174, 7.66, -7.549], [0.014, 6.143, -7.548], [2.137, 1.506, -7.553], [4.337, 6.143, -7.548], [6.461, 1.506, -7.553], [0.0, 10.701, -5.405], [0.0, 4.586, -5.405], [4.324, 10.701, -5.405], [4.324, 4.586, -5.405], [2.162, 3.057, -5.405], [2.162, 9.172, -5.405], [6.486, 3.057, -5.405], [6.486, 9.172, -5.405], [2.162, 1.529, -3.243], [2.162, 7.643, -3.243], [6.486, 1.529, -3.243], [6.486, 7.643, -3.243], [4.324, 6.115, -3.243], [4.324, 0.0, -3.243], [0.0, 6.115, -3.243], [0.0, 0.0, -3.243], [4.324, 4.586, -1.081], [4.324, 10.701, -1.081], [0.0, 4.586, -1.081], [0.0, 10.701, -1.081], [6.486, 9.172, -1.081], [6.486, 3.057, -1.081], [2.162, 9.172, -1.081], [2.162, 3.057, -1.081], [6.486, 7.643, 1.081], [6.486, 1.529, 1.081], [2.162, 7.643, 1.081], [2.162, 1.529, 1.081], [0.0, 0.0, 1.081], [0.0, 6.115, 1.081], [4.324, 0.0, 1.081], [4.324, 6.115, 1.081], [0.0, 10.701, 3.243], [0.0, 4.586, 3.243], [4.324, 10.701, 3.243], [4.324, 4.586, 3.243], [2.162, 3.057, 3.243], [2.162, 9.172, 3.243], [6.486, 3.057, 3.243], [6.486, 9.172, 3.243], [2.162, 1.529, 5.405], [2.162, 7.643, 5.405], [6.486, 1.529, 5.405], [6.486, 7.643, 5.405], [4.324, 6.115, 5.405], [4.324, 0.0, 5.405], [0.0, 6.115, 5.405], [0.0, 0.0, 5.405], [2.165, 9.194, 7.542], [6.489, 9.194, 7.542], [0.007, 4.587, 7.566], [6.494, 3.06, 7.561], [4.33, 4.587, 7.566], [2.17, 3.06, 7.561], [4.329, 10.713, 7.575], [8.652, 10.713, 7.575], [8.637, 6.158, 9.701], [4.313, 6.158, 9.701], [6.515, 1.512, 9.713], [2.153, 7.674, 9.694], [6.477, 7.674, 9.694], [2.192, 1.512, 9.713], [4.353, 12.222, 9.764], [0.03, 12.222, 9.763], [6.501, 3.101, 11.801], [2.178, 3.101, 11.801], [8.669, 4.61, 11.848], [4.345, 4.61, 11.848], [2.195, 9.19, 11.857], [6.519, 9.19, 11.857], [4.342, 10.729, 11.953], [0.018, 10.729, 11.953], [2.347, 7.577, 13.924], [6.671, 7.577, 13.924], [6.216, 1.696, 14.077], [1.893, 1.696, 14.077], [0.158, 5.999, 14.166], [4.482, 5.999, 14.166], [4.323, 11.997, 14.337], [-0.0, 11.997, 14.337], [0.57, 3.683, 15.323], [4.894, 3.683, 15.323], [7.003, 9.098, 16.112], [2.68, 9.098, 16.112], [4.897, 10.481, 16.31], [0.573, 10.481, 16.31], [7.069, 11.652, 16.544], [2.746, 11.652, 16.544], [0.562, 5.706, 16.799], [4.885, 5.706, 16.799], [7.087, 1.92, 16.89], [2.764, 1.92, 16.89], [2.738, 4.395, 16.987], [7.062, 4.395, 16.987], [0.562, 0.56, 17.477], [4.885, 0.56, 17.477], [0.52, 8.191, 17.316], [4.843, 8.191, 17.316], [7.013, 6.882, 17.565], [2.689, 6.882, 17.565], [0.573, 3.15, 17.858], [4.897, 3.15, 17.858], [8.177, 10.17, 18.873], [3.853, 10.17, 18.873], [1.698, 11.346, 19.365], [6.022, 11.346, 19.365], [8.161, 5.151, 19.351], [3.837, 5.151, 19.352], [1.7, 1.54, 19.691], [6.024, 1.54, 19.691], [6.029, 6.446, 20.198], [1.706, 6.446, 20.198], [1.699, 8.902, 19.589], [8.19, 7.689, 19.88], [6.023, 8.902, 19.589], [3.866, 7.689, 19.88], [3.861, 0.133, 20.374], [8.185, 0.133, 20.374], [8.16, 2.731, 20.266], [3.836, 2.731, 20.266], [1.695, 4.004, 20.344], [6.019, 4.004, 20.344], [7.246, 6.716, 23.058], [2.922, 6.716, 23.058], [0.725, 7.918, 22.466], [7.206, 9.023, 21.994], [5.048, 7.918, 22.466], [2.882, 9.023, 21.993], [0.696, 10.366, 21.798], [7.177, 11.306, 22.909], [5.02, 10.366, 21.798], [2.853, 11.306, 22.909], [0.702, 0.408, 22.943], [7.156, 1.63, 22.408], [5.026, 0.408, 22.943], [2.832, 1.63, 22.408], [0.696, 2.879, 22.787], [7.197, 4.183, 22.909], [5.02, 2.879, 22.787], [2.873, 4.183, 22.909], [0.702, 5.406, 22.389], [5.025, 5.406, 22.389], [7.708, 5.433, 25.652], [3.384, 5.433, 25.652], [1.166, 6.74, 24.962], [7.692, 7.946, 25.551], [5.49, 6.74, 24.962], [3.368, 7.946, 25.551], [1.212, 9.034, 26.061], [7.721, 10.385, 26.262], [5.536, 9.034, 26.061], [3.397, 10.385, 26.262], [1.236, 11.322, 25.154], [7.708, 0.426, 25.101], [5.56, 11.322, 25.154], [3.385, 0.426, 25.101], [1.25, 1.652, 25.625], [7.71, 2.902, 25.276], [5.574, 1.652, 25.625], [3.386, 2.902, 25.276], [1.213, 4.207, 25.12], [5.536, 4.207, 25.12]]}}, {"contact_face": "(0001)", "contact_strains_percent": [3.4, -5.0], "area_angstrom2": 105.8, "formula": "Te48Zn156", "electron_barrier_eV": 1.07, "hole_barrier_eV": 0.89, "interface_energy_J_per_m2": 0.76, "k_mesh": [4, 2, 1], "largest_force_eV_per_angstrom": 0.036, "relaxation_settled": true, "thickest_mixed_layer_angstrom": 0.0, "contact_atoms": 108, "contact_atoms_over_3.6_angstrom_from_the_semiconductors": 83, "structure_from_the_learned_potential": {"lattice_angstrom": [[4.324, 6.115, 0.0], [-12.971, 6.115, 0.0], [5.93, -3.183, 41.891]], "species": ["Zn", "Zn", "Zn", "Zn", "Zn", "Zn", "Zn", "Zn", "Zn", "Zn", "Zn", "Zn", "Zn", "Zn", "Zn", "Zn", "Zn", "Zn", "Zn", "Zn", "Zn", "Zn", "Zn", "Zn", "Zn", "Zn", "Zn", "Zn", "Zn", "Zn", "Zn", "Zn", "Zn", "Zn", "Zn", "Zn", "Zn", "Zn", "Zn", "Te", "Te", "Te", "Te", "Zn", "Te", "Te", "Te", "Zn", "Zn", "Zn", "Zn", "Te", "Zn", "Zn", "Zn", "Te", "Te", "Te", "Zn", "Te", "Te", "Te", "Te", "Te", "Zn", "Zn", "Zn", "Zn", "Te", "Te", "Te", "Te", "Zn", "Zn", "Zn", "Zn", "Te", "Te", "Te", "Te", "Zn", "Zn", "Zn", "Zn", "Te", "Te", "Te", "Te", "Zn", "Zn", "Zn", "Zn", "Te", "Te", "Te", "Te", "Zn", "Zn", "Zn", "Zn", "Te", "Te", "Te", "Te", "Zn", "Zn", "Zn", "Zn", "Zn", "Te", "Te", "Te", "Te", "Zn", "Zn", "Zn", "Te", "Zn", "Zn", "Zn", "Zn", "Te", "Te", "Te", "Zn", "Te", "Te", "Te", "Te", "Zn", "Zn", "Zn", "Zn", "Zn", "Zn", "Zn", "Zn", "Zn", "Zn", "Zn", "Zn", "Zn", "Zn", "Zn", "Zn", "Zn", "Zn", "Zn", "Zn", "Zn", "Zn", "Zn", "Zn", "Zn", "Zn", "Zn", "Zn", "Zn", "Zn", "Zn", "Zn", "Zn", "Zn", "Zn", "Zn", "Zn", "Zn", "Zn", "Zn", "Zn", "Zn", "Zn", "Zn", "Zn", "Zn", "Zn", "Zn", "Zn", "Zn", "Zn", "Zn", "Zn", "Zn", "Zn", "Zn", "Zn", "Zn", "Zn", "Zn", "Zn", "Zn", "Zn", "Zn", "Zn", "Zn", "Zn", "Zn", "Zn", "Zn", "Zn", "Zn", "Zn", "Zn", "Zn"], "cartesian_positions_angstrom": [[-9.245, 8.147, -17.409], [-4.063, 7.536, -17.299], [-5.307, 9.948, -17.529], [-1.635, 2.781, -17.255], [-0.417, 0.398, -17.398], [1.143, 2.359, -17.45], [-0.14, 4.801, -17.339], [-6.892, 3.434, -17.278], [-4.31, 3.094, -17.612], [-8.095, 5.825, -17.18], [1.282, 6.838, -17.3], [-5.432, 5.466, -17.24], [-7.833, 10.253, -17.05], [2.526, 4.447, -17.26], [-2.868, 5.121, -17.035], [-1.4, 7.247, -16.842], [-6.65, 7.942, -16.717], [-10.691, 6.182, -16.666], [-0.276, 1.805, -15.11], [-3.958, 8.935, -15.014], [0.066, 6.199, -14.909], [-1.456, 4.174, -14.911], [1.169, 3.864, -14.902], [-6.755, 4.785, -14.864], [-9.137, 9.587, -14.8], [-2.677, 6.508, -14.586], [-5.269, 6.81, -14.761], [-8.031, 7.192, -14.588], [2.681, 5.858, -14.481], [-7.701, 11.602, -14.492], [-10.672, 7.684, -14.447], [-1.22, 8.581, -14.383], [-9.379, 5.114, -14.379], [-4.107, 4.469, -14.355], [-2.895, 2.158, -14.439], [-6.512, 9.237, -14.16], [-4.278, 6.102, -12.221], [-8.718, 12.059, -12.075], [-8.671, 6.183, -12.03], [-6.461, 7.706, -11.838], [-2.123, 7.736, -11.836], [-2.14, 1.544, -11.788], [-10.926, 7.565, -11.733], [0.006, 6.412, -11.295], [-4.308, 4.681, -9.869], [-8.64, 4.629, -9.818], [-8.671, 10.662, -9.784], [-6.465, 3.178, -9.666], [-6.464, 9.22, -9.659], [-2.229, 3.095, -9.64], [-10.782, 9.139, -9.625], [-0.004, 4.501, -9.603], [-8.661, 12.19, -7.593], [-8.632, 6.092, -7.586], [-4.314, 6.113, -7.594], [-2.162, 7.672, -7.582], [-6.479, 7.638, -7.561], [-2.171, 1.516, -7.549], [-0.016, 6.14, -7.511], [-10.815, 7.591, -7.523], [-8.647, 4.586, -5.405], [-4.324, 4.586, -5.405], [-8.647, 10.701, -5.405], [0.0, 4.586, -5.405], [-6.486, 9.172, -5.405], [-6.486, 3.057, -5.405], [2.162, 3.057, -5.405], [-2.162, 3.057, -5.405], [-6.486, 7.643, -3.243], [-2.162, 7.643, -3.243], [-10.809, 7.643, -3.243], [-2.162, 1.529, -3.243], [-8.647, 6.115, -3.243], [-4.324, 6.115, -3.243], [-12.971, 6.115, -3.243], [0.0, 6.115, -3.243], [-8.647, 4.586, -1.081], [-4.324, 4.586, -1.081], [-8.647, 10.701, -1.081], [0.0, 4.586, -1.081], [-6.486, 9.172, -1.081], [-6.486, 3.057, -1.081], [-10.809, 9.172, -1.081], [-2.162, 3.057, -1.081], [-6.486, 7.643, 1.081], [-2.162, 7.643, 1.081], [-10.809, 7.643, 1.081], [-2.162, 1.529, 1.081], [-8.647, 6.115, 1.081], [-4.324, 6.115, 1.081], [-12.971, 6.115, 1.081], [0.0, 6.115, 1.081], [-8.647, 4.586, 3.243], [-4.324, 4.586, 3.243], [-8.647, 10.701, 3.243], [0.0, 4.586, 3.243], [-6.486, 9.172, 3.243], [-6.486, 3.057, 3.243], [-10.809, 9.172, 3.243], [-2.162, 3.057, 3.243], [-6.486, 7.643, 5.405], [-2.162, 7.643, 5.405], [-10.809, 7.643, 5.405], [-2.162, 1.529, 5.405], [-8.647, 6.115, 5.405], [-4.324, 6.115, 5.405], [-12.971, 6.115, 5.405], [0.0, 6.115, 5.405], [-2.197, 3.091, 7.508], [-8.629, 10.676, 7.534], [-0.003, 4.552, 7.537], [-8.647, 4.565, 7.55], [-4.352, 4.616, 7.586], [-10.791, 9.148, 7.59], [-2.164, 9.153, 7.601], [-6.476, 9.135, 7.6], [-2.165, 1.426, 9.571], [-12.885, 6.152, 9.605], [-0.057, 6.115, 9.638], [-8.631, 6.106, 9.677], [-4.372, 6.219, 9.694], [-10.758, 7.662, 9.797], [-2.164, 7.653, 9.837], [-6.545, 7.699, 9.853], [-2.164, 3.328, 11.264], [0.033, 4.539, 11.784], [-8.625, 4.478, 11.771], [-4.332, 4.579, 11.82], [-8.743, 10.908, 11.83], [-10.748, 9.087, 12.097], [-6.614, 9.26, 12.112], [-2.106, 8.98, 12.213], [3.543, 6.373, 14.13], [-8.571, 5.724, 14.15], [-7.069, 7.758, 14.193], [-9.763, 8.071, 14.307], [-1.874, 7.127, 14.278], [-3.295, 5.083, 14.392], [-0.708, 4.811, 14.443], [-4.62, 2.92, 14.477], [0.654, 2.276, 14.382], [0.957, 6.709, 14.768], [-4.459, 7.404, 14.781], [-3.01, 9.476, 14.756], [-5.623, 9.776, 14.811], [-1.937, 2.669, 14.885], [2.136, 4.393, 14.816], [-6.069, 5.506, 14.864], [-11.058, 6.006, 14.967], [-8.211, 10.034, 14.833], [-8.477, 7.13, 16.591], [-4.577, 4.456, 16.712], [-0.597, 6.128, 16.913], [0.506, 3.724, 16.698], [-4.367, 8.888, 17.109], [-8.359, 11.619, 16.974], [-1.721, 8.488, 16.967], [-11.193, 7.522, 17.119], [-3.409, 2.016, 17.095], [-9.734, 9.519, 17.098], [-3.171, 6.489, 17.367], [-0.828, 1.715, 17.493], [-7.019, 9.186, 17.227], [-5.847, 6.861, 17.294], [-7.257, 4.828, 17.266], [-2.076, 4.119, 17.386], [-9.838, 5.16, 17.521], [2.006, 5.704, 17.535], [-5.949, 5.417, 19.675], [-4.497, 7.458, 19.598], [-7.179, 7.769, 19.736], [-9.763, 8.06, 19.335], [0.553, 2.337, 19.786], [-3.06, 9.503, 19.498], [-5.757, 9.82, 19.839], [-8.383, 10.136, 19.386], [2.05, 4.304, 19.996], [-0.51, 4.697, 19.356], [-3.242, 5.118, 19.717], [-8.63, 5.759, 19.968], [-11.283, 6.087, 19.517], [3.348, 6.441, 19.797], [0.721, 6.848, 19.578], [-1.86, 7.231, 19.904], [-2.105, 2.759, 19.827], [-4.742, 3.113, 19.184], [-4.572, 4.357, 21.836], [-3.107, 6.44, 22.244], [-5.78, 6.801, 22.151], [-8.475, 7.161, 22.255], [-11.037, 7.489, 21.886], [-1.591, 8.476, 22.573], [-4.27, 8.785, 21.981], [-7.04, 9.187, 22.157], [-9.609, 9.51, 22.582], [0.648, 3.741, 22.221], [-1.933, 4.067, 22.312], [-7.179, 4.717, 22.061], [-9.866, 5.066, 22.265], [-8.214, 11.491, 21.787], [2.114, 5.773, 22.23], [-0.508, 6.073, 21.86], [-0.737, 1.679, 22.314], [-3.411, 2.046, 22.038]]}, "structure_relaxed_in_r2scan": {"lattice_angstrom": [[4.324, 6.115, 0.0], [-12.971, 6.115, 0.0], [5.984, -3.149, 41.555]], "species": ["Zn", "Zn", "Zn", "Zn", "Zn", "Zn", "Zn", "Zn", "Zn", "Zn", "Zn", "Zn", "Zn", "Zn", "Zn", "Zn", "Zn", "Zn", "Zn", "Zn", "Zn", "Zn", "Zn", "Zn", "Zn", "Zn", "Zn", "Zn", "Zn", "Zn", "Zn", "Zn", "Zn", "Zn", "Zn", "Zn", "Zn", "Zn", "Zn", "Te", "Te", "Te", "Te", "Zn", "Te", "Te", "Te", "Zn", "Zn", "Zn", "Zn", "Te", "Zn", "Zn", "Zn", "Te", "Te", "Te", "Zn", "Te", "Te", "Te", "Te", "Te", "Zn", "Zn", "Zn", "Zn", "Te", "Te", "Te", "Te", "Zn", "Zn", "Zn", "Zn", "Te", "Te", "Te", "Te", "Zn", "Zn", "Zn", "Zn", "Te", "Te", "Te", "Te", "Zn", "Zn", "Zn", "Zn", "Te", "Te", "Te", "Te", "Zn", "Zn", "Zn", "Zn", "Te", "Te", "Te", "Te", "Zn", "Zn", "Zn", "Zn", "Zn", "Te", "Te", "Te", "Te", "Zn", "Zn", "Zn", "Te", "Zn", "Zn", "Zn", "Zn", "Te", "Te", "Te", "Zn", "Te", "Te", "Te", "Te", "Zn", "Zn", "Zn", "Zn", "Zn", "Zn", "Zn", "Zn", "Zn", "Zn", "Zn", "Zn", "Zn", "Zn", "Zn", "Zn", "Zn", "Zn", "Zn", "Zn", "Zn", "Zn", "Zn", "Zn", "Zn", "Zn", "Zn", "Zn", "Zn", "Zn", "Zn", "Zn", "Zn", "Zn", "Zn", "Zn", "Zn", "Zn", "Zn", "Zn", "Zn", "Zn", "Zn", "Zn", "Zn", "Zn", "Zn", "Zn", "Zn", "Zn", "Zn", "Zn", "Zn", "Zn", "Zn", "Zn", "Zn", "Zn", "Zn", "Zn", "Zn", "Zn", "Zn", "Zn", "Zn", "Zn", "Zn", "Zn", "Zn", "Zn", "Zn", "Zn", "Zn", "Zn", "Zn"], "cartesian_positions_angstrom": [[-9.273, 8.162, -17.216], [-4.005, 7.487, -17.211], [-5.23, 9.903, -17.233], [-1.594, 2.746, -17.303], [-0.371, 0.372, -17.231], [1.105, 2.388, -17.216], [-0.118, 4.772, -17.299], [-6.845, 3.395, -17.262], [-4.223, 3.068, -17.262], [-8.076, 5.793, -17.185], [1.315, 6.828, -17.304], [-5.42, 5.433, -17.208], [-7.816, 10.237, -17.19], [2.531, 4.449, -17.194], [-2.797, 5.106, -17.215], [-1.338, 7.177, -17.157], [-6.647, 7.873, -17.057], [-10.721, 6.162, -16.775], [-0.338, 1.871, -14.998], [-3.914, 8.947, -14.943], [-0.005, 6.292, -14.95], [-1.491, 4.209, -14.927], [1.136, 3.919, -14.882], [-6.747, 4.802, -14.833], [-9.165, 9.622, -14.819], [-2.698, 6.565, -14.887], [-5.317, 6.87, -14.888], [-8.005, 7.23, -14.77], [2.642, 5.906, -14.646], [-7.701, 11.62, -14.515], [-10.692, 7.679, -14.532], [-1.228, 8.597, -14.313], [-9.399, 5.158, -14.46], [-4.097, 4.51, -14.364], [-2.902, 2.193, -14.316], [-6.496, 9.234, -14.159], [-4.287, 6.151, -12.28], [-8.707, 12.147, -12.057], [-8.635, 6.183, -12.091], [-6.463, 7.718, -11.841], [-2.133, 7.717, -11.823], [-2.174, 1.525, -11.737], [-10.876, 7.565, -11.774], [-0.023, 6.392, -11.255], [-4.33, 4.69, -9.879], [-8.634, 4.636, -9.834], [-8.663, 10.667, -9.803], [-6.473, 3.16, -9.673], [-6.455, 9.215, -9.668], [-2.269, 3.096, -9.62], [-10.771, 9.12, -9.656], [-0.014, 4.467, -9.591], [-8.658, 12.189, -7.615], [-8.629, 6.09, -7.609], [-4.318, 6.106, -7.613], [-2.163, 7.667, -7.572], [-6.477, 7.644, -7.556], [-2.174, 1.508, -7.531], [-0.021, 6.128, -7.524], [-10.809, 7.595, -7.528], [-8.647, 4.586, -5.405], [-4.324, 4.586, -5.405], [-8.647, 10.701, -5.405], [0.0, 4.586, -5.405], [-6.486, 9.172, -5.405], [-6.486, 3.057, -5.405], [2.162, 3.057, -5.405], [-2.162, 3.057, -5.405], [-6.486, 7.643, -3.243], [-2.162, 7.643, -3.243], [-10.809, 7.643, -3.243], [-2.162, 1.529, -3.243], [-8.647, 6.115, -3.243], [-4.324, 6.115, -3.243], [-12.971, 6.115, -3.243], [0.0, 6.115, -3.243], [-8.647, 4.586, -1.081], [-4.324, 4.586, -1.081], [-8.647, 10.701, -1.081], [0.0, 4.586, -1.081], [-6.486, 9.172, -1.081], [-6.486, 3.057, -1.081], [-10.809, 9.172, -1.081], [-2.162, 3.057, -1.081], [-6.486, 7.643, 1.081], [-2.162, 7.643, 1.081], [-10.809, 7.643, 1.081], [-2.162, 1.529, 1.081], [-8.647, 6.115, 1.081], [-4.324, 6.115, 1.081], [-12.971, 6.115, 1.081], [0.0, 6.115, 1.081], [-8.647, 4.586, 3.243], [-4.324, 4.586, 3.243], [-8.647, 10.701, 3.243], [0.0, 4.586, 3.243], [-6.486, 9.172, 3.243], [-6.486, 3.057, 3.243], [-10.809, 9.172, 3.243], [-2.162, 3.057, 3.243], [-6.486, 7.643, 5.405], [-2.162, 7.643, 5.405], [-10.809, 7.643, 5.405], [-2.162, 1.529, 5.405], [-8.647, 6.115, 5.405], [-4.324, 6.115, 5.405], [-12.971, 6.115, 5.405], [0.0, 6.115, 5.405], [-2.2, 3.09, 7.52], [-8.625, 10.669, 7.533], [-0.004, 4.554, 7.538], [-8.647, 4.57, 7.562], [-4.353, 4.622, 7.595], [-10.793, 9.141, 7.614], [-2.166, 9.146, 7.629], [-6.473, 9.12, 7.632], [-2.178, 1.411, 9.564], [-12.898, 6.114, 9.637], [-0.085, 6.109, 9.659], [-8.622, 6.105, 9.706], [-4.374, 6.199, 9.742], [-10.77, 7.649, 9.814], [-2.176, 7.666, 9.873], [-6.532, 7.704, 9.892], [-2.166, 3.306, 11.26], [0.014, 4.538, 11.786], [-8.627, 4.478, 11.807], [-4.321, 4.554, 11.858], [-8.749, 10.907, 11.873], [-10.767, 9.14, 12.076], [-6.615, 9.288, 12.193], [-2.108, 9.02, 12.279], [3.578, 6.31, 14.251], [-8.572, 5.748, 14.175], [-7.084, 7.792, 14.271], [-9.745, 8.096, 14.299], [-1.854, 7.113, 14.434], [-3.316, 5.095, 14.425], [-0.69, 4.781, 14.467], [-4.626, 2.937, 14.742], [0.635, 2.263, 14.612], [0.936, 6.708, 14.793], [-4.461, 7.415, 14.878], [-3.024, 9.492, 14.836], [-5.632, 9.787, 14.931], [-1.957, 2.648, 14.803], [2.113, 4.363, 14.928], [-6.032, 5.482, 14.917], [-11.096, 6.037, 15.002], [-8.263, 10.054, 15.053], [-8.46, 7.176, 16.786], [-4.568, 4.468, 16.912], [-0.534, 6.151, 17.052], [0.615, 3.77, 16.983], [-4.347, 8.875, 17.181], [-8.262, 11.624, 17.207], [-1.697, 8.536, 17.204], [-11.117, 7.533, 17.245], [-3.405, 2.076, 17.243], [-9.681, 9.543, 17.262], [-3.147, 6.499, 17.235], [-0.794, 1.743, 17.308], [-7.016, 9.199, 17.263], [-5.821, 6.841, 17.303], [-7.268, 4.828, 17.242], [-1.978, 4.13, 17.267], [-9.868, 5.169, 17.323], [2.084, 5.81, 17.302], [-5.899, 5.361, 19.62], [-4.452, 7.4, 19.629], [-7.124, 7.745, 19.582], [-9.754, 8.08, 19.54], [0.56, 2.332, 19.631], [-3.02, 9.444, 19.545], [-5.667, 9.784, 19.603], [-8.327, 10.129, 19.573], [1.991, 4.351, 19.653], [-0.62, 4.691, 19.546], [-3.287, 5.037, 19.549], [-8.543, 5.716, 19.621], [-11.203, 6.046, 19.594], [3.438, 6.387, 19.597], [0.79, 6.74, 19.606], [-1.815, 7.058, 19.607], [-2.096, 2.668, 19.653], [-4.719, 3.012, 19.61], [-4.615, 4.426, 22.007], [-3.168, 6.472, 21.986], [-5.805, 6.81, 21.997], [-8.449, 7.164, 21.912], [-11.103, 7.507, 21.946], [-1.724, 8.525, 22.02], [-4.366, 8.862, 21.951], [-7.017, 9.208, 21.894], [-9.661, 9.547, 21.997], [0.635, 3.783, 21.992], [-1.98, 4.11, 22.002], [-7.247, 4.779, 21.952], [-9.904, 5.125, 21.97], [-8.226, 11.576, 21.916], [2.089, 5.812, 22.003], [-0.554, 6.143, 21.964], [-0.795, 1.732, 21.991], [-3.436, 2.078, 22.002]]}}, {"contact_face": "(10-10)", "contact_strains_percent": [-1.6, -5.0], "area_angstrom2": 105.8, "formula": "Te48Zn156", "electron_barrier_eV": 1.07, "hole_barrier_eV": 0.89, "interface_energy_J_per_m2": 0.72, "k_mesh": [4, 2, 1], "largest_force_eV_per_angstrom": 0.033, "relaxation_settled": true, "thickest_mixed_layer_angstrom": 0.0, "contact_atoms": 108, "contact_atoms_over_3.6_angstrom_from_the_semiconductors": 79, "structure_from_the_learned_potential": {"lattice_angstrom": [[4.324, 6.115, 0.0], [-12.971, 6.115, 0.0], [-2.577, -2.768, 41.858]], "species": ["Zn", "Zn", "Zn", "Zn", "Zn", "Zn", "Zn", "Zn", "Zn", "Zn", "Zn", "Zn", "Zn", "Zn", "Zn", "Zn", "Zn", "Zn", "Zn", "Zn", "Zn", "Zn", "Zn", "Zn", "Zn", "Zn", "Zn", "Zn", "Zn", "Zn", "Zn", "Zn", "Zn", "Zn", "Zn", "Zn", "Zn", "Zn", "Zn", "Te", "Te", "Te", "Te", "Zn", "Te", "Te", "Te", "Zn", "Zn", "Zn", "Te", "Zn", "Zn", "Zn", "Zn", "Te", "Te", "Te", "Te", "Zn", "Te", "Te", "Te", "Te", "Zn", "Zn", "Zn", "Zn", "Te", "Te", "Te", "Te", "Zn", "Zn", "Zn", "Zn", "Te", "Te", "Te", "Te", "Zn", "Zn", "Zn", "Zn", "Te", "Te", "Te", "Te", "Zn", "Zn", "Zn", "Zn", "Te", "Te", "Te", "Te", "Zn", "Zn", "Zn", "Zn", "Te", "Te", "Te", "Te", "Zn", "Zn", "Zn", "Zn", "Zn", "Te", "Te", "Te", "Te", "Zn", "Zn", "Zn", "Zn", "Te", "Zn", "Zn", "Zn", "Te", "Te", "Te", "Zn", "Te", "Te", "Te", "Te", "Zn", "Zn", "Zn", "Zn", "Zn", "Zn", "Zn", "Zn", "Zn", "Zn", "Zn", "Zn", "Zn", "Zn", "Zn", "Zn", "Zn", "Zn", "Zn", "Zn", "Zn", "Zn", "Zn", "Zn", "Zn", "Zn", "Zn", "Zn", "Zn", "Zn", "Zn", "Zn", "Zn", "Zn", "Zn", "Zn", "Zn", "Zn", "Zn", "Zn", "Zn", "Zn", "Zn", "Zn", "Zn", "Zn", "Zn", "Zn", "Zn", "Zn", "Zn", "Zn", "Zn", "Zn", "Zn", "Zn", "Zn", "Zn", "Zn", "Zn", "Zn", "Zn", "Zn", "Zn", "Zn", "Zn", "Zn", "Zn", "Zn", "Zn", "Zn", "Zn", "Zn", "Zn", "Zn"], "cartesian_positions_angstrom": [[-5.11, 7.922, -17.172], [0.115, 7.199, -17.332], [-8.031, 3.851, -17.26], [-0.123, 2.727, -17.506], [-9.195, 6.189, -17.307], [-1.229, 5.112, -17.074], [1.377, 4.838, -17.515], [-3.888, 5.45, -17.04], [-10.469, 8.615, -17.074], [-7.682, 8.294, -17.546], [-5.322, 3.422, -17.477], [-8.997, 10.641, -17.106], [-6.541, 5.865, -17.12], [2.717, 6.836, -16.704], [-6.316, 10.259, -16.602], [-11.882, 6.538, -17.108], [-2.406, 7.534, -16.728], [-2.748, 3.108, -16.93], [-3.859, 8.574, -14.837], [-8.852, 9.061, -15.018], [0.003, 1.328, -14.776], [-7.756, 6.724, -14.718], [-5.135, 6.425, -14.797], [0.246, 5.723, -14.86], [-10.34, 6.994, -14.914], [-6.591, 4.363, -14.846], [-2.434, 5.983, -14.483], [-1.179, 3.646, -14.78], [2.839, 5.327, -14.403], [-1.133, 8.164, -14.383], [-2.869, 1.766, -14.475], [-9.204, 4.711, -14.168], [-4.02, 4.084, -14.298], [-7.578, 11.142, -14.312], [-6.369, 8.795, -14.162], [1.416, 3.308, -14.136], [-4.261, 5.943, -12.22], [-8.771, 6.206, -12.077], [-8.578, 12.16, -12.104], [-6.456, 7.546, -11.771], [-2.163, 7.648, -11.811], [-10.891, 7.858, -11.829], [-2.126, 1.494, -11.802], [0.007, 6.38, -11.286], [-8.698, 4.64, -9.844], [-4.319, 4.607, -9.843], [-8.598, 10.727, -9.803], [-6.471, 9.17, -9.676], [-6.521, 3.166, -9.686], [-2.217, 3.058, -9.647], [-0.003, 4.488, -9.575], [-10.724, 9.21, -9.605], [-8.636, 6.081, -7.593], [-8.628, 12.205, -7.589], [-4.323, 6.096, -7.599], [-2.186, 7.671, -7.585], [-6.483, 7.624, -7.554], [-2.163, 1.498, -7.543], [-10.79, 7.619, -7.534], [-0.032, 6.148, -7.507], [-8.647, 4.586, -5.405], [-4.324, 4.586, -5.405], [-8.647, 10.701, -5.405], [0.0, 4.586, -5.405], [-6.486, 9.172, -5.405], [-6.486, 3.057, -5.405], [2.162, 3.057, -5.405], [-2.162, 3.057, -5.405], [-6.486, 7.643, -3.243], [-2.162, 7.643, -3.243], [-10.809, 7.643, -3.243], [-2.162, 1.529, -3.243], [-8.647, 6.115, -3.243], [-4.324, 6.115, -3.243], [-12.971, 6.115, -3.243], [0.0, 6.115, -3.243], [-8.647, 4.586, -1.081], [-4.324, 4.586, -1.081], [-8.647, 10.701, -1.081], [0.0, 4.586, -1.081], [-6.486, 9.172, -1.081], [-6.486, 3.057, -1.081], [-10.809, 9.172, -1.081], [-2.162, 3.057, -1.081], [-6.486, 7.643, 1.081], [-2.162, 7.643, 1.081], [-10.809, 7.643, 1.081], [-2.162, 1.529, 1.081], [-8.647, 6.115, 1.081], [-4.324, 6.115, 1.081], [-12.971, 6.115, 1.081], [0.0, 6.115, 1.081], [-8.647, 4.586, 3.243], [-4.324, 4.586, 3.243], [-8.647, 10.701, 3.243], [0.0, 4.586, 3.243], [-6.486, 9.172, 3.243], [-6.486, 3.057, 3.243], [-10.809, 9.172, 3.243], [-2.162, 3.057, 3.243], [-6.486, 7.643, 5.405], [-2.162, 7.643, 5.405], [-10.809, 7.643, 5.405], [-2.162, 1.529, 5.405], [-8.647, 6.115, 5.405], [-4.324, 6.115, 5.405], [-12.971, 6.115, 5.405], [0.0, 6.115, 5.405], [-6.516, 9.204, 7.509], [-8.648, 4.553, 7.539], [-4.302, 4.558, 7.531], [0.004, 4.564, 7.551], [-8.671, 10.726, 7.584], [-10.809, 9.151, 7.602], [-2.141, 9.146, 7.591], [-2.148, 3.019, 7.599], [-4.234, 6.146, 9.604], [-6.484, 7.537, 9.569], [-8.701, 6.114, 9.645], [-0.036, 0.108, 9.687], [0.021, 6.108, 9.675], [-2.108, 7.66, 9.798], [-10.804, 7.659, 9.843], [-2.211, 1.582, 9.852], [-6.473, 9.44, 11.265], [-8.603, 4.539, 11.791], [-4.407, 4.791, 11.827], [-8.648, 10.688, 11.808], [0.034, 4.481, 11.77], [-2.088, 9.086, 12.1], [-2.281, 3.148, 12.1], [-10.747, 8.977, 12.23], [-5.064, 6.358, 14.133], [0.103, 5.736, 14.148], [-1.092, 8.079, 14.309], [-2.724, 1.652, 14.187], [-10.497, 7.13, 14.296], [-9.346, 4.816, 14.454], [-7.606, 11.208, 14.358], [-3.643, 8.378, 14.385], [-7.658, 6.696, 14.791], [-8.902, 9.022, 14.452], [-0.107, 1.297, 14.795], [-3.862, 3.93, 14.905], [-6.225, 8.773, 14.891], [-1.276, 3.666, 14.756], [1.344, 3.368, 14.779], [-6.48, 4.378, 14.779], [-2.386, 6.008, 14.996], [2.607, 5.516, 14.843], [-9.218, 6.134, 16.957], [-8.862, 10.563, 16.664], [-5.383, 3.441, 17.118], [0.194, 7.164, 16.595], [-3.779, 9.86, 16.679], [-0.032, 2.79, 17.094], [-2.515, 7.559, 17.123], [-1.183, 5.206, 17.496], [-11.801, 6.464, 17.405], [-10.347, 8.485, 16.971], [-5.107, 7.858, 17.508], [-3.986, 5.524, 17.077], [-7.696, 8.138, 17.088], [-2.691, 3.096, 17.283], [-6.613, 5.73, 17.526], [-1.511, 0.763, 17.267], [1.409, 4.838, 17.234], [-6.376, 10.244, 17.395], [-10.46, 7.19, 19.789], [-6.58, 4.334, 20.058], [-2.823, 1.662, 19.787], [-7.581, 11.194, 19.935], [-3.734, 8.476, 19.871], [0.03, 5.774, 19.941], [-9.016, 9.236, 19.17], [-5.234, 6.432, 19.801], [-1.367, 3.702, 19.69], [-0.128, 1.334, 19.542], [-9.136, 4.706, 19.376], [-1.095, 8.097, 19.33], [2.756, 5.412, 19.59], [-6.394, 8.861, 19.755], [-2.586, 6.106, 19.572], [1.321, 3.388, 19.484], [-7.87, 6.839, 19.619], [-4.021, 4.035, 19.523], [-11.717, 6.469, 22.237], [-3.506, 9.83, 22.387], [0.307, 7.171, 22.246], [-8.837, 10.513, 22.33], [-4.97, 7.807, 22.285], [-1.0, 5.049, 22.477], [-10.212, 8.433, 22.528], [-6.419, 5.779, 22.323], [-2.58, 3.107, 22.091], [2.972, 6.776, 22.022], [-6.162, 10.156, 22.109], [-2.249, 7.485, 21.946], [1.57, 4.696, 21.954], [-7.654, 8.141, 22.046], [-3.774, 5.431, 21.891], [0.12, 2.699, 21.867], [-9.077, 6.095, 21.846], [-5.141, 3.409, 22.63]]}, "structure_relaxed_in_r2scan": {"lattice_angstrom": [[4.324, 6.115, 0.0], [-12.971, 6.115, 0.0], [-2.542, -2.761, 41.518]], "species": ["Zn", "Zn", "Zn", "Zn", "Zn", "Zn", "Zn", "Zn", "Zn", "Zn", "Zn", "Zn", "Zn", "Zn", "Zn", "Zn", "Zn", "Zn", "Zn", "Zn", "Zn", "Zn", "Zn", "Zn", "Zn", "Zn", "Zn", "Zn", "Zn", "Zn", "Zn", "Zn", "Zn", "Zn", "Zn", "Zn", "Zn", "Zn", "Zn", "Te", "Te", "Te", "Te", "Zn", "Te", "Te", "Te", "Zn", "Zn", "Zn", "Te", "Zn", "Zn", "Zn", "Zn", "Te", "Te", "Te", "Te", "Zn", "Te", "Te", "Te", "Te", "Zn", "Zn", "Zn", "Zn", "Te", "Te", "Te", "Te", "Zn", "Zn", "Zn", "Zn", "Te", "Te", "Te", "Te", "Zn", "Zn", "Zn", "Zn", "Te", "Te", "Te", "Te", "Zn", "Zn", "Zn", "Zn", "Te", "Te", "Te", "Te", "Zn", "Zn", "Zn", "Zn", "Te", "Te", "Te", "Te", "Zn", "Zn", "Zn", "Zn", "Zn", "Te", "Te", "Te", "Te", "Zn", "Zn", "Zn", "Zn", "Te", "Zn", "Zn", "Zn", "Te", "Te", "Te", "Zn", "Te", "Te", "Te", "Te", "Zn", "Zn", "Zn", "Zn", "Zn", "Zn", "Zn", "Zn", "Zn", "Zn", "Zn", "Zn", "Zn", "Zn", "Zn", "Zn", "Zn", "Zn", "Zn", "Zn", "Zn", "Zn", "Zn", "Zn", "Zn", "Zn", "Zn", "Zn", "Zn", "Zn", "Zn", "Zn", "Zn", "Zn", "Zn", "Zn", "Zn", "Zn", "Zn", "Zn", "Zn", "Zn", "Zn", "Zn", "Zn", "Zn", "Zn", "Zn", "Zn", "Zn", "Zn", "Zn", "Zn", "Zn", "Zn", "Zn", "Zn", "Zn", "Zn", "Zn", "Zn", "Zn", "Zn", "Zn", "Zn", "Zn", "Zn", "Zn", "Zn", "Zn", "Zn", "Zn", "Zn", "Zn", "Zn"], "cartesian_positions_angstrom": [[-5.116, 7.926, -17.137], [0.188, 7.216, -17.111], [-7.985, 3.824, -17.19], [-0.091, 2.782, -17.258], [-9.182, 6.19, -17.195], [-1.23, 5.156, -17.156], [1.371, 4.842, -17.264], [-3.863, 5.499, -17.113], [-10.43, 8.6, -17.113], [-7.704, 8.265, -17.248], [-5.291, 3.45, -17.112], [-8.965, 10.624, -17.15], [-6.517, 5.848, -17.105], [2.794, 6.845, -16.91], [-6.298, 10.266, -16.747], [-11.842, 6.518, -17.144], [-2.4, 7.549, -16.873], [-2.679, 3.115, -16.925], [-3.846, 8.55, -14.845], [-8.921, 9.111, -14.929], [-0.04, 1.327, -14.851], [-7.788, 6.747, -14.83], [-5.175, 6.44, -14.813], [0.232, 5.714, -14.758], [-10.413, 7.02, -14.979], [-6.636, 4.387, -14.787], [-2.454, 6.008, -14.701], [-1.202, 3.667, -14.696], [2.822, 5.34, -14.514], [-1.134, 8.162, -14.418], [-2.821, 1.732, -14.422], [-9.235, 4.735, -14.245], [-4.002, 4.065, -14.46], [-7.564, 11.168, -14.297], [-6.395, 8.816, -14.132], [1.422, 3.283, -14.191], [-4.249, 5.958, -12.267], [-8.75, 6.254, -12.15], [-8.598, 12.211, -12.084], [-6.439, 7.54, -11.765], [-2.151, 7.622, -11.838], [-10.892, 7.858, -11.84], [-2.144, 1.494, -11.741], [0.001, 6.368, -11.24], [-8.69, 4.651, -9.88], [-4.334, 4.614, -9.861], [-8.597, 10.727, -9.805], [-6.462, 9.178, -9.683], [-6.53, 3.147, -9.725], [-2.244, 3.064, -9.626], [-0.008, 4.471, -9.55], [-10.716, 9.192, -9.614], [-8.631, 6.07, -7.622], [-8.625, 12.207, -7.603], [-4.326, 6.094, -7.621], [-2.188, 7.679, -7.589], [-6.482, 7.629, -7.553], [-2.164, 1.495, -7.524], [-10.78, 7.615, -7.526], [-0.036, 6.15, -7.512], [-8.647, 4.586, -5.405], [-4.324, 4.586, -5.405], [-8.647, 10.701, -5.405], [0.0, 4.586, -5.405], [-6.486, 9.172, -5.405], [-6.486, 3.057, -5.405], [2.162, 3.057, -5.405], [-2.162, 3.057, -5.405], [-6.486, 7.643, -3.243], [-2.162, 7.643, -3.243], [-10.809, 7.643, -3.243], [-2.162, 1.529, -3.243], [-8.647, 6.115, -3.243], [-4.324, 6.115, -3.243], [-12.971, 6.115, -3.243], [0.0, 6.115, -3.243], [-8.647, 4.586, -1.081], [-4.324, 4.586, -1.081], [-8.647, 10.701, -1.081], [0.0, 4.586, -1.081], [-6.486, 9.172, -1.081], [-6.486, 3.057, -1.081], [-10.809, 9.172, -1.081], [-2.162, 3.057, -1.081], [-6.486, 7.643, 1.081], [-2.162, 7.643, 1.081], [-10.809, 7.643, 1.081], [-2.162, 1.529, 1.081], [-8.647, 6.115, 1.081], [-4.324, 6.115, 1.081], [-12.971, 6.115, 1.081], [0.0, 6.115, 1.081], [-8.647, 4.586, 3.243], [-4.324, 4.586, 3.243], [-8.647, 10.701, 3.243], [0.0, 4.586, 3.243], [-6.486, 9.172, 3.243], [-6.486, 3.057, 3.243], [-10.809, 9.172, 3.243], [-2.162, 3.057, 3.243], [-6.486, 7.643, 5.405], [-2.162, 7.643, 5.405], [-10.809, 7.643, 5.405], [-2.162, 1.529, 5.405], [-8.647, 6.115, 5.405], [-4.324, 6.115, 5.405], [-12.971, 6.115, 5.405], [0.0, 6.115, 5.405], [-6.524, 9.201, 7.52], [-8.651, 4.551, 7.534], [-4.298, 4.551, 7.535], [0.005, 4.57, 7.562], [-8.675, 10.736, 7.6], [-10.81, 9.142, 7.634], [-2.143, 9.139, 7.615], [-2.144, 3.003, 7.636], [-4.241, 6.111, 9.639], [-6.5, 7.514, 9.559], [-8.738, 6.108, 9.65], [-0.048, 0.081, 9.751], [0.03, 6.106, 9.705], [-2.116, 7.648, 9.818], [-10.823, 7.668, 9.887], [-2.205, 1.592, 9.904], [-6.491, 9.415, 11.242], [-8.637, 4.527, 11.766], [-4.422, 4.789, 11.881], [-8.631, 10.669, 11.875], [0.036, 4.491, 11.809], [-2.121, 9.141, 12.082], [-2.275, 3.203, 12.19], [-10.75, 9.034, 12.295], [-5.053, 6.341, 14.272], [0.078, 5.775, 14.178], [-1.075, 8.113, 14.323], [-2.756, 1.696, 14.318], [-10.477, 7.131, 14.46], [-9.308, 4.809, 14.434], [-7.604, 11.223, 14.466], [-3.664, 8.4, 14.55], [-7.697, 6.729, 14.828], [-8.927, 9.063, 14.735], [-0.136, 1.327, 14.819], [-3.938, 3.968, 15.041], [-6.252, 8.799, 14.876], [-1.297, 3.703, 14.927], [1.322, 3.387, 14.859], [-6.53, 4.388, 14.9], [-2.433, 6.061, 14.984], [2.635, 5.505, 14.876], [-9.16, 6.16, 17.113], [-8.877, 10.601, 16.898], [-5.36, 3.466, 17.261], [0.184, 7.213, 16.932], [-3.73, 9.902, 16.899], [-0.004, 2.779, 17.152], [-2.478, 7.57, 17.209], [-1.209, 5.177, 17.32], [-11.774, 6.504, 17.172], [-10.326, 8.547, 17.19], [-5.1, 7.875, 17.357], [-3.938, 5.534, 17.174], [-7.701, 8.2, 17.233], [-2.68, 3.112, 17.269], [-6.555, 5.812, 17.316], [-1.479, 0.751, 17.265], [1.392, 4.846, 17.175], [-6.304, 10.27, 17.305], [-10.439, 7.085, 19.553], [-6.615, 4.363, 19.702], [-2.778, 1.656, 19.588], [-7.574, 11.18, 19.611], [-3.732, 8.459, 19.664], [0.1, 5.752, 19.613], [-9.022, 9.166, 19.526], [-5.176, 6.401, 19.634], [-1.329, 3.706, 19.62], [-0.102, 1.308, 19.539], [-9.226, 4.704, 19.522], [-1.096, 8.112, 19.538], [2.772, 5.39, 19.538], [-6.39, 8.805, 19.667], [-2.545, 6.074, 19.544], [1.319, 3.362, 19.541], [-7.819, 6.764, 19.6], [-3.974, 4.032, 19.632], [-11.682, 6.444, 21.984], [-3.52, 9.856, 22.058], [0.313, 7.14, 21.935], [-8.812, 10.524, 21.982], [-4.938, 7.798, 22.047], [-1.08, 5.084, 22.138], [-10.24, 8.483, 22.066], [-6.383, 5.768, 22.043], [-2.552, 3.072, 21.954], [2.981, 6.774, 21.99], [-6.16, 10.186, 21.982], [-2.292, 7.468, 21.98], [1.512, 4.747, 21.913], [-7.607, 8.131, 22.009], [-3.741, 5.439, 21.992], [0.086, 2.725, 21.903], [-9.051, 6.123, 21.892], [-5.178, 3.409, 22.112]]}}], "notes_on_the_results": {"notes": ["in cell 3 the thin contact has sheared, changed its structure or lost its order, as most atoms in its middle have left its crystal's sites, and the interface energy includes what that gained", "the learned potential has this contact's own cell up to 12% from r²SCAN's, so its choice of cells, and the strain energy that the interface energy rests on, are less sure", "the calculated gap is 0.2 to 0.4 eV narrower than the measured one"]}, "run_times": ["structure search with the learned potential PET-MAD, 3 runs (204 to 228 atoms): 1,294 to 1,697 s each on 16 vCPUs (AMD EPYC).", "r²SCAN relaxation in our DFT code, 3 runs (204 to 228 atoms): 299 to 775 s each on 60 vCPUs (AMD EPYC).", "r²SCAN single point in our DFT code (228 atoms): 836 s on 60 vCPUs (AMD EPYC).", "r²SCAN single point in our DFT code, 2 runs (204 atoms): 148 to 163 s each on 60 vCPUs (AMD EPYC)."]}